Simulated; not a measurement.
{"formula": "Fe2Ni8Si", "space_group": "C2/m", "property": "electric field gradients and quadrupole couplings", "method": {"name": "r²SCAN", "program": "our DFT code", "known_error": "In our tests on 74 crystals, none a known magnet or with a U, 83 quadrupole couplings lay typically 10% from the measured ones, but small ones can be far off, and in four salts with nearly degenerate d orbitals Fe's Mössbauer splittings were mostly 1.6 to 3 times too large."}, "notes": ["The gradients are for atoms at rest. Vzz is the tensor's principal value of largest size. A coupling is the size of eQVzz/h, for the isotope's tabulated quadrupole moment Q (Stone, IAEA, INDC(NDS)-0833, 2021). A site's number counts its element's sites in the structure's order.", "The gradient at Ni1, Ni2, Ni3 and Ni4 is less sure than the known error says. In our repeats of gradients over 0.3 × 10²¹ V/m² that passed our other checks, our DFT code's and VASP's sizes differed by over a quarter at 17 of 48 sites of Ni and 12 of 44 of Ir, against 4% of all others.", "The gradients are those of the magnetic state, whose order, uneven filling of the orbitals or slight distortion can give a site a gradient or an asymmetry that the structure's symmetry forbids. Where it makes a site's atoms differ, the largest is given. An NQR line leaves out the hyperfine field of that order, which would split it.", "The remaining notes are on the crystal's structure and ground state.", "r²SCAN puts the magnetic metals Cr, Fe and Co too low in energy beside many of their compounds, so one that has been made can seem unstable, most of all where that element is among its competing phases.", "r²SCAN can give a metal moments that are too large, or that the real one lacks, and can choose the wrong order."], "caution": "Some of these results are doubtful; see the notes after them.", "values": {"sites": {"Fe": {"Vzz_1e21_V_per_m2": 1.36, "asymmetry": 0.83}, "Ni1": {"Vzz_1e21_V_per_m2": -1.27, "asymmetry": 0.86, "Vzz_axis": "at 30° to its shortest bond (to Si)", "isotope": "61Ni", "quadrupole_coupling_size_MHz": 4.99, "highest_NQR_line_MHz": 2.79}, "Ni2": {"Vzz_1e21_V_per_m2": 1.19, "asymmetry": 0.87, "Vzz_axis": "at 48° to its shortest bond (to Si)", "isotope": "61Ni", "quadrupole_coupling_size_MHz": 4.64, "highest_NQR_line_MHz": 2.6}, "Ni3": {"Vzz_1e21_V_per_m2": -1.52, "asymmetry": 0.96, "Vzz_axis": "towards a neighbouring Ni", "isotope": "61Ni", "quadrupole_coupling_size_MHz": 5.96, "highest_NQR_line_MHz": 3.41}, "Ni4": {"Vzz_1e21_V_per_m2": -2.02, "asymmetry": 0.2, "Vzz_axis": "at 31° to its shortest bond (to Fe)", "isotope": "61Ni", "quadrupole_coupling_size_MHz": 7.91, "highest_NQR_line_MHz": 3.98}, "Si": {"Vzz_1e21_V_per_m2": -0.45, "asymmetry": 0.34}}}, "structure": {"cell": {"a": 12.562, "b": 3.53, "c": 5.53, "beta": 105.4}, "sites": [["Fe", "4i", 0.2748, 0, 0.355], ["Ni", "4i", 0.0908, 0, 0.4487], ["Ni", "4i", 0.179, 0, 0.9099], ["Ni", "4i", 0.3632, 0, 0.8192], ["Ni", "4i", 0.4557, 0, 0.2726], ["Si", "2a", 0, 0, 0]], "relaxed_in": "r²SCAN", "starting_structure": "a calculated one from the Alexandria database"}, "ground_state": {"method": "r²SCAN", "program": "our DFT code", "energy_above_hull_meV_per_atom": 66, "magnetic_order": "ferromagnetic"}, "notes_on_the_results": {"notes": ["By Löwdin's projections, Ni1's d orbitals hold 8.82 electrons, and dxy + dx²−y² − (dxz + dyz)/2 − dz² is −0.06, with z along the axis of Vzz; Ni3's d orbitals hold 8.85 electrons, and dxy + dx²−y² − (dxz + dyz)/2 − dz² is −0.03, with z along the axis of Vzz; Ni4's d orbitals hold 8.86 electrons, and dxy + dx²−y² − (dxz + dyz)/2 − dz² is −0.03, with z along the axis of Vzz. These counts move charge from anions to cations, so they compare only between sites with like neighbours, and to about 0.03 electron. A positive imbalance makes Vzz more positive, but uneven p orbitals, which aren't counted, often outweigh it.", "At Fe and Si, a coarser mesh of k-points may change the gradient by up to a quarter, or by 0.04 × 10²¹ V/m² where it is small.", "Where the asymmetry is near 1, Vzz's sign and axis say little."]}, "run_times": {"this_property": ["Our DFT code, r²SCAN single point with electric field gradients, 2 runs (11 atoms, spin-polarised): 73 s (800 k-points) and 3.1 min (1,764 k-points) on 16 vCPUs (AMD EPYC).", "Our DFT code, r²SCAN single point (11 atoms, 800 k-points, spin-polarised): 75 s on 16 vCPUs (AMD EPYC).", "Together these used 89 vCPU-minutes."]}}